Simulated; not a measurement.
{"formula": "GeSe", "space_group": "Pnma", "property": "surface energy and band edges", "of": {"face": "(2 0 1)", "termination": "Se, with Se at 0.32 Å and 2 Ge at 0.53 Å beneath it as cut"}, "method": {"name": "r²SCAN+rVV10 on a slab, with HSE06 for the band edges that are marked so", "program": "dft", "known_error": "In our tests on ten faces, ionisation energies were on average 0.4 eV off in HSE06 and 0.8 in r²SCAN, and up to 1.1 and 1.7 too low (MgO), and seven faces' affinities 0.3 and 0.4 eV off on average, and up to 0.9 and 1.2; the surface energy is untested."}, "notes": ["The band edges are the crystal's own, and leave out the face's states in the gap.", "Layers, chains or molecules can stay where the learned potential left them, with forces under the limit, so the outer atoms' moves are unsure.", "The cut breaks 3.7 Ge–Se (2.56 Å) bonds per nm², for the two new faces together.", "The slab is bare and stoichiometric. A learned potential (PET-OMat) chose its cut and starting positions, from which r²SCAN+rVV10 relaxed it, with its middle held. A reconstruction may have been missed.", "The remaining notes are on the crystal's structure and ground state.", "A real form can lie above another if it is made at high pressure or temperature. DFT can also misrank two forms, as r²SCAN puts rutile above anatase, and hcp Co above bcc."], "caution": "Some of these results are doubtful; see the notes after them.", "values": {"surface_energy_J_per_m2": 0.36, "ionisation_energy_eV": 5.29, "electron_affinity_eV": 4.26, "ionisation_energy_hse06_eV": 5.41, "electron_affinity_hse06_eV": 4.06, "gap_at_face_eV": 0.92, "filled_surface_states_above_valence_top_eV": 0.11, "tensile_surface_stress_averaged_over_directions_N_per_m": 0.2, "outer_atoms_move_out_from_slab_middle_A": {"Se": 0.04}}, "measured": ["Measured on GeSe (Pnma): electron affinity 4.27 eV (ionisation energy less the band gap).", "Measured on GeSe (orthorhombic (GeS-type, Pnma)): ionisation energy 5.47 eV (photoemission).", "Measured on GeSe (orthorhombic layered, Pnma): ionisation energy 5.48 eV (XPS)."], "structure": {"cell": {"a": 10.957, "b": 3.798, "c": 4.547}, "sites": [["Ge", "4c", 0.1242, 0.25, 0.1164], ["Se", "4c", 0.3518, 0.25, 0.9896]], "relaxed_in": "r²SCAN+rVV10", "starting_structure": "a measured one from the Crystallography Open Database", "slab": {"atoms": 40, "thickness_A": 17.5, "surface_cell": {"a": 3.8, "b": 14.24, "gamma": 90.0}}}, "ground_state": {"method": "r²SCAN+rVV10", "program": "dft", "energy_above_hull_meV_per_atom": 29, "magnetic_order": "none"}, "notes_on_the_results": {"notes": ["Relaxing forms new Ge–Se bonds of 2.61 Å in place of severed ones.", "The surface stress isn't converged with thickness: a thinner slab gives 0.4 N/m.", "The remaining notes are on the crystal's structure and ground state.", "The crystal lies 29 meV per atom above another structure of this formula, one from Alexandria in space group R-3m.", "At its size, the gap in r²SCAN+rVV10 is typically 20 to 40% too narrow, by our tests, and can be under half the real one."]}, "run_times": {"this_property": ["The learned potential PET-OMat, first guess at the structure, which DFT may not use (8 atoms): 14 s on 4 vCPUs (AMD EPYC).", "The learned potential PET-OMat, screening and relaxations of candidate slabs, 3 runs (at most 128 atoms): from 51 s (1 face) to 2.9 min (12 faces) on 16 vCPUs (AMD EPYC), summing to 4.7 min.", "r²SCAN+rVV10 relaxation in a fixed cell (8 atoms, 20 k-points, cell with vacuum, 3 steps): 31 s on 4 vCPUs (AMD EPYC).", "r²SCAN+rVV10 relaxation in a fixed cell, 5 runs (cell with vacuum): from 19 s (16 atoms, 20 k-points, 3 steps) to 3.3 min (40 atoms, 10 k-points, 6 steps) on 16 vCPUs (AMD EPYC), summing to 11 min.", "r²SCAN+rVV10 single point, 9 runs: from 7 s (8 atoms, 90 k-points) to 91 s (24 atoms, 12 k-points, cell with vacuum) on 4 vCPUs, summing to 5.6 min.", "r²SCAN+rVV10 single point, 3 runs (12 k-points, cell with vacuum): from 23 s (24 atoms) to 3.0 min (40 atoms) on 16 vCPUs, summing to 4.2 min.", "r²SCAN+rVV10 single point with band energies, 3 runs (cell with vacuum): from 12 s (16 atoms, 30 k-points, bands at 33 k-points) to 3.8 min (40 atoms, 12 k-points, bands at 21 k-points) on 16 vCPUs (AMD EPYC), summing to 6.1 min.", "r²SCAN+rVV10 single point with band energies, 2 runs (8 atoms, bands at 1 k-point): 7 s (108 k-points) and 7 s (36 k-points) on 4 vCPUs (AMD EPYC).", "HSE06 single point with band energies (8 atoms, 108 k-points, bands at 3 k-points): 1.8 min on 16 vCPUs (AMD EPYC).", "HSE06 single point, 3 runs (cell with vacuum): from 16 s (8 atoms, 12 k-points) to 8.2 min (24 atoms, 8 k-points) on 16 vCPUs (AMD EPYC), summing to 11 min.", "Together these used 11 vCPU-hours.", "These runs were for 3 cuts of its faces together."]}}